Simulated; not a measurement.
{"material": "amorphous Zr₇₉Si₂₁", "nominal_atomic_percent": {"Si": 21.0, "Zr": 79.0}, "how_its_cells_were_made": "The learned potential PET-MAD-S 1.6 cooled 6 melts of about 100 atoms (starting temperature 2400 to 2600 K) at 26 to 28 K/ps, with its pressure corrected to DFT's, to 45% of their starting temperature, and then to 300 K in a few ps. VASP, in r²SCAN at one k-point, without spin, then relaxed each glass's atoms and volume at 0 K. So fast a quench leaves more disorder than a real glass has, and the composition may really crystallise or unmix.", "cell": "Number 4 of 6. One cell's values scatter about the glass's.", "atoms_in_the_cell": {"Si": 21, "Zr": 79}, "structure": {"method": "A learned potential's quench, relaxed in r²SCAN by VASP.", "cubic_cell_side_angstrom": 12.841, "positions_angstrom": {"Si": [[6.57, 3.67, 5.2], [7.79, 5.82, 11.78], [3.86, 8.71, 4.82], [6.47, 2.31, 1.18], [0.7, 11.94, 11.21], [2.72, 9.24, 8.54], [9.01, 9.54, 12.53], [5.24, 10.74, 11.22], [6.21, 5.75, 6.46], [3.02, 4.36, 11.38], [7.7, 9.68, 3.16], [6.42, 11.22, 6.59], [0.18, 2.01, 3.82], [1.51, 7.68, 0.12], [11.8, 7.62, 10.55], [0.33, 3.66, 9.15], [8.9, 12.15, 12.82], [1.55, 3.87, 0.56], [1.15, 11.76, 5.75], [4.13, 1.02, 7.35], [6.93, 2.03, 10.18]], "Zr": [[6.51, 5.11, 1.31], [10.11, 10.62, 1.99], [12.76, 12.02, 3.25], [7.64, 0.13, 2.47], [12.13, 0.76, 9.58], [4.07, 2.0, 9.95], [4.53, 0.16, 2.13], [3.49, 5.89, 0.85], [0.25, 5.89, 2.03], [10.54, 11.81, 8.08], [0.51, 10.98, 8.31], [5.65, 4.29, 11.14], [8.78, 2.81, 12.73], [5.99, 0.87, 5.39], [8.39, 7.57, 1.28], [8.54, 9.98, 7.61], [2.6, 10.83, 3.31], [6.3, 0.36, 12.13], [3.49, 7.05, 10.52], [11.77, 6.68, 5.81], [2.08, 3.91, 3.31], [11.12, 10.57, 11.02], [1.54, 1.17, 1.61], [11.3, 3.08, 11.06], [8.83, 4.6, 6.49], [8.65, 4.12, 9.76], [1.84, 6.12, 5.38], [9.05, 7.83, 10.36], [8.33, 3.26, 2.93], [0.6, 3.65, 6.34], [8.95, 1.82, 5.35], [1.02, 6.94, 8.42], [5.46, 8.08, 2.43], [5.93, 12.51, 8.99], [2.68, 0.96, 4.75], [11.46, 10.4, 5.57], [6.62, 10.58, 0.83], [1.19, 9.24, 10.82], [1.32, 8.97, 5.97], [6.14, 7.99, 11.98], [3.96, 2.54, 0.29], [3.7, 11.07, 6.6], [6.47, 8.56, 5.65], [3.95, 7.2, 7.21], [8.73, 7.17, 7.24], [0.64, 5.57, 11.37], [6.21, 3.17, 7.93], [2.97, 4.54, 8.7], [1.38, 2.0, 11.32], [11.14, 3.87, 4.45], [5.46, 10.97, 3.93], [3.64, 9.42, 0.39], [5.58, 9.36, 8.8], [9.29, 0.74, 10.55], [3.03, 11.93, 9.6], [4.91, 2.97, 3.24], [12.31, 8.73, 3.33], [11.86, 0.68, 5.92], [4.57, 6.0, 4.13], [3.82, 3.57, 6.02], [10.21, 5.72, 2.34], [11.31, 8.73, 8.13], [1.5, 1.29, 7.75], [6.43, 6.43, 9.17], [7.65, 6.06, 4.04], [8.27, 0.68, 7.72], [10.45, 5.57, 12.15], [11.07, 5.62, 8.81], [10.5, 0.98, 3.0], [9.56, 8.26, 4.43], [11.83, 3.23, 1.31], [11.59, 0.36, 0.0], [3.11, 12.34, 12.52], [0.63, 10.41, 0.8], [2.23, 7.94, 2.72], [10.78, 2.76, 7.81], [8.75, 11.58, 4.96], [11.49, 8.12, 0.4], [7.9, 10.82, 10.5]]}}, "density": {"method": "The volume that VASP's r²SCAN gave after the learned potential's quench.", "known_error": "Against 31 measured amorphous metals it was 3% high on average, and its root-mean-square error in a change was 9%.", "g_per_cm3": 6.11}, "resistivity": {"method": "Calculated by the Kubo–Greenwood formula, in r²SCAN without spin, by our plane-wave PAW DFT code, at 500 eV on a shifted 3×3×3 mesh. The formula's delta function is broadened to a half-width of 0.1 eV at 1/e of its height. The conductivity is averaged over the axes. The structure is VASP's relaxed one, with no thermal motion, so the temperature enters only by the Fermi function. Spin–orbit coupling, localisation beyond the cell, and a real sample's impurities, voids and surfaces are left out.", "known_error": "It narrowly missed our bar on 93 measured amorphous metals with under 40% of Mn, Fe and Co. It was about 10% low on average, and the root-mean-square error of the logarithm was 26% (32% among films), against 53% for one constant. By a split made afterwards, the 71 that are based on transition metals give 21% against 28%, with 83% of clearly different pairs in the right order, where our bar is 85%. All ten that measure over 300 µΩ cm came out at 0.4 to 0.7 of that. Only one of the 93 held nitrogen, and none was a boride or phosphide of an early transition metal.", "at_300_k_microohm_cm": 172.0, "at_other_broadenings_microohm_cm": {"0.05 eV": 181.0, "0.2 eV": 171.0, "0.4 eV": 167.0}, "notes_on_the_results": {"cautions": ["Among the checked alloys that were calculated at 100 to 200 µΩ cm, one constant did as well as this method (22%), so a small difference from another such alloy may not be real."]}}, "density_of_states": {"method": "Our sums over the same levels, in r²SCAN without spin, by our plane-wave PAW DFT code, each broadened by exp(−x²/s²) with s = 0.15 eV, and counting both spins.", "known_error": "It wasn't checked against measurements. A measured Sommerfeld coefficient is larger than the bare one, by the electrons' coupling to vibrations and spins.", "at_the_fermi_level_per_ev_and_atom": 0.95}, "run_times": ["r²SCAN ground state and Kubo–Greenwood sums in our DFT code (100 atoms): 287 s on 16 vCPUs (AMD EPYC)."]}